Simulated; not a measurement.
{"formula": "K2SiH2F4", "space_group": "C2/m", "property": "band gap", "method": {"name": "HSE06, without phonons or spin–orbit coupling, but for the values that name the coupling", "program": "dft"}, "notes": ["Coordinates of k are in the reciprocal axes of the conventional cell."], "structure": {"cell": {"a": 9.462, "b": 5.528, "c": 4.517, "beta": 92.8}, "sites": [["K", "4i", 0.3432, 0, 0.2884], ["Si", "2a", 0, 0, 0], ["H", "4i", 0.1202, 0, 0.7906], ["F", "8j", 0.0878, 0.2263, 0.2097]], "relaxed_in": "r²SCAN", "starting_structure": "a calculated one from the Alexandria database"}, "values": {"band_gap_eV": 8.19, "gap_type": "direct", "valence_top_at": "zone-boundary point k = (1, 0, −0.5)", "conduction_bottom_at": "zone-boundary point k = (1, 0, −0.5)", "least_direct_gap_eV": 8.19, "band_gap_with_spin_orbit_eV": 8.19}, "ground_state": {"method": "r²SCAN", "program": "dft", "energy_above_hull_meV_per_atom": 0, "band_gap_eV": 7.21, "magnetic_order": "none"}, "notes_on_the_results": {"notes": ["Spin–orbit coupling doesn't change the gap in r²SCAN on this structure, and so is taken not to change HSE06's."], "on_the_method": {"known_error": "In our tests on 19 halides to which it gave over 6 eV, HSE06 was 2 eV narrower than the measured gap on average."}}, "run_times": {"this_property": ["HSE06 single point with band energies (9 atoms, 50 k-points, bands at 4 k-points): 8 s on 16 vCPUs (Intel Xeon).", "r²SCAN+SOC single point with band energies (9 atoms, 80 k-points, with a search for the band edges over many further k-points): 9 s on 16 vCPUs (Intel Xeon).", "Together these used 4.5 vCPU-minutes.", "Of these, the runs added for a study of the band edges with spin–orbit coupling (methods run: r²SCAN+SOC) used 2.4 vCPU-minutes.", "A calculation may also rest on runs that weren't added for it."]}}